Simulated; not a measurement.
{"formula": "Tl3Ac2SbTe6", "space_group": "C2/m", "property": "relaxed structure and formation energy", "method": {"name": "r²SCAN+rVV10", "program": "our DFT code", "known_error": "On compounds with a large volume per atom in our tests, it missed measured formation enthalpies by 0.06 eV per atom and volumes by 1.7% on average."}, "notes": ["A learned potential took the relaxation's first steps, and DFT finished it. No distortion of lower symmetry was looked for, except any that an order of spins or orbitals brings, so the crystal may be unstable against one.", "The values with spin–orbit coupling rest on a further run, with no atom moved. All the others leave it out. In our tests on six compounds, our DFT code and VASP differed by 0.01 eV per atom on average in the coupling's effect on the formation energy.", "The hull is built from a list of measured and predicted phases of these elements, in the same method. Most of those were relaxed by a learned potential and then loosely by DFT, which in a few left the potential's cell as it was.", "Without spin–orbit coupling, which lowers free atoms of Tl, Pb, Bi and Po, the cohesive energy is too high.", "A label such as Tl1 counts that element's sites, in the structure's order.", "The formation energy is relative to hcp Tl, fcc Ac, rhombohedral Sb and trigonal Te.", "Our list of phases has no other structure of this formula, so none was compared.", "Actinium has no stable isotope, so this crystal is radioactive.", "Without spin–orbit coupling, a narrow gap in r²SCAN+rVV10 of a compound of Sb, Te, Hg or Tl can be too wide as well as too narrow.", "With spin–orbit coupling a gap in r²SCAN+rVV10 is usually too narrow, so it needn't be nearer the real one than the gap without."], "values": {"formation_energy_eV_per_atom": -0.943, "energy_above_hull_meV_per_atom": 49, "cohesive_energy_eV_per_atom": 3.66, "band_gap_eV": 0.85, "gap_is_direct": false, "least_direct_gap_eV": 1.37, "density_g_per_cm3": 7.18, "volume_Å3_per_atom": 37.68, "magnetic_order": "none", "formation_energy_with_spin_orbit_eV_per_atom": -0.904, "band_gap_with_spin_orbit_eV": 0.64, "least_direct_gap_with_spin_orbit_eV": 1.16, "dimensions_of_bonding": 3, "is_polar": false, "nearest_neighbours_Å": {"Sb–Te": 3.11, "Ac–Te": 3.31, "Tl–Te": 3.42}, "neighbours": {"Tl1": "6 Te (4 at 3.42 and 2 at 3.57 Å) [TlTe₆ octahedron, angles 80 to 100°]", "Tl2": "6 Te (2 at 3.42, 2 at 3.45 and 2 at 3.52 Å) [TlTe₆ octahedron, angles 80 to 98°]", "Ac": "6 Te (2 at 3.31, 2 at 3.32 and 2 at 3.33 Å) [AcTe₆ octahedron, angles 83 to 93°]", "Sb": "6 Te (4 at 3.11 and 2 at 3.14 Å) [SbTe₆ octahedron]", "Te1": "1 Sb at 3.14 Å, 2 Ac at 3.33 Å and 3 Tl (2 at 3.45 and 1 at 3.57 Å)", "Te2": "1 Sb at 3.11 Å, 2 Ac at 3.31 and 3.32 Å and 3 Tl (2 at 3.42 and 1 at 3.52 Å)"}, "lowest_mixture_of_other_formulas": [{"formula": "AcTe2", "space_group": "P4bm", "share_of_atoms": 0.5, "formation_energy_eV_per_atom": -1.687, "structure_is_by_analogy": true}, {"formula": "Tl9SbTe6", "space_group": "I4", "share_of_atoms": 0.444, "formation_energy_eV_per_atom": -0.333, "structure_is_from": "the Materials Project"}, {"formula": "Sb", "share_of_atoms": 0.056}], "energy_above_that_mixture_meV_per_atom": 49}, "structure": {"cell": {"a": 8.113, "b": 14.04, "c": 8.389, "beta": 108.86}, "sites": [["Tl", "2a", 0, 0, 0], ["Tl", "4g", 0, 0.3255, 0], ["Ac", "4h", 0, 0.1653, 0.5], ["Sb", "2d", 0, 0.5, 0.5], ["Te", "4i", 0.2648, 0, 0.7328], ["Te", "8j", 0.2315, 0.3428, 0.7247]], "relaxed_in": "r²SCAN+rVV10", "before_relaxation": {"source": "a calculated one from the Alexandria database", "space_group": "C2/m", "cell": {"a": 8.18, "b": 14.161, "c": 8.527, "beta": 108.72}, "sites": [["Tl", "2a", 0, 0, 0], ["Tl", "4g", 0, 0.3273, 0], ["Ac", "4h", 0, 0.1657, 0.5], ["Sb", "2d", 0, 0.5, 0.5], ["Te", "4i", 0.2621, 0, 0.7276], ["Te", "8j", 0.2309, 0.3424, 0.7211]]}}, "notes_on_the_results": {"notes": ["Through its 6 Te, each Tl shares edges with 6 Tl, 4 Ac and 2 Sb, and corners with 4 Ac and 2 Sb. Through its 6 Te, Ac shares edges with 6 Tl, 3 Ac and 3 Sb, and corners with 6 Tl. Through its 6 Te, Sb shares edges with 6 Tl and 6 Ac, and corners with 6 Tl.", "No moments survive from a start with parallel spins.", "The band gap is indirect, from the zone-boundary point k = (0, 0, 0.5) to the zone-boundary point k = (0, 1, 0). The least direct gap lies at the zone-boundary point k = (0, 1, 0). Here k is in the reciprocal axes of the conventional cell."]}, "run_times": {"relaxation_and_ground_state": ["The learned potential PET-MAD, first guess at the structure, which DFT may not use (12 atoms): 12 s on 4 vCPUs (AMD EPYC).", "Our DFT code, r²SCAN+rVV10 single point, 2 runs (12 atoms, 3×3×3 k-mesh): 61 s and 1.8 min (spin-polarised) on 4 vCPUs (Intel Xeon).", "Our DFT code, r²SCAN+rVV10 relaxation, 2 runs (12 atoms): 58 s (100 k-points, 2 steps) and 2.5 min (3×3×3 k-mesh, 9 steps) on 16 vCPUs (Intel Xeon).", "Our DFT code, r²SCAN+rVV10 single point with band energies, 2 runs (12 atoms, 63 k-points): 14 s (bands at 21 k-points) and 48 s (bands at 85 k-points) on 16 vCPUs.", "Our DFT code, r²SCAN+rVV10+SOC single point with band energies, 2 runs (12 atoms, 3×3×3 k-mesh): 2.6 min (bands at 10 k-points) and 12 min (with a search for the band edges over many further k-points) on 16 vCPUs (Intel Xeon).", "Together these used 5.3 vCPU-hours."]}}